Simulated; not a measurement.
{"formula": "ScSi4B18C", "space_group": "C2/m", "property": "spin–orbit splittings at the band edges", "method": {"name": "r²SCAN with spin–orbit coupling", "program": "dft", "known_error": "In our tests on 11 semiconductors with no atom heavier than tellurium, r²SCAN's split-off energies were typically 5% under the measured ones (in Carrier and Wei, arXiv:cond-mat/0403409), while its gaps are usually too narrow, and its spin splittings have had only one test against measurement (Sakano et al., arXiv:1205.3005)."}, "notes": ["The bands, and so the gap, were made self-consistent with spin–orbit coupling, with no atom moved.", "The crystal has an inversion, which with time reversal keeps every level twofold, so no band's spins are split.", "Coordinates of k are in the reciprocal axes of the conventional cell.", "The remaining notes are on the crystal's structure and ground state.", "In an intermetallic compound, boride, carbide or silicide of a transition metal, the gap in r²SCAN can be too wide as well as too narrow."], "values": {"r²SCAN_gap_without_the_coupling_eV": 1.12, "r²SCAN_gap_with_the_coupling_eV": 1.12, "valence_top_at": "near k = (0.55, 0.02, −0.25)", "conduction_bottom_at": "Γ", "valence_spin_splitting_meV": 0, "valence_spin_splitting_coefficient_α_eV_Å": 0, "conduction_spin_splitting_meV": 0, "conduction_spin_splitting_coefficient_α_eV_Å": 0}, "structure": {"cell": {"a": 12.193, "b": 9.961, "c": 7.83, "beta": 104.95}, "sites": [["Sc", "4e", 0.25, 0.25, 0], ["Si", "4i", 0.0715, 0, 0.9273], ["Si", "4i", 0.2357, 0, 0.1572], ["Si", "8j", 0.0403, 0.1932, 0.7575], ["B", "4i", 0.376, 0, 0.0627], ["B", "4i", 0.4881, 0, 0.7694], ["B", "8j", 0.035, 0.356, 0.9135], ["B", "8j", 0.1101, 0.41, 0.1265], ["B", "8j", 0.118, 0.2045, 0.393], ["B", "8j", 0.142, 0.3705, 0.4881], ["B", "8j", 0.1574, 0.2192, 0.6246], ["B", "8j", 0.1972, 0.3235, 0.3007], ["B", "8j", 0.2117, 0.0851, 0.5219], ["B", "8j", 0.2386, 0.1537, 0.325], ["C", "4i", 0.4482, 0, 0.5509]], "relaxed_in": "r²SCAN", "starting_structure": "a guess, made by putting other elements into another crystal's structure, and relaxing or resizing it with learned potentials"}, "ground_state": {"method": "r²SCAN", "program": "dft", "energy_above_hull_meV_per_atom": 0, "magnetic_order": "none"}, "notes_on_the_results": {"notes": ["Without the coupling, neither edge is a threefold level that lies clear of the other bands, so no split-off energy is given."]}, "run_times": {"this_property": ["r²SCAN+SOC single point with band energies (48 atoms, 24 k-points, with a search for the band edges over many further k-points): 27 s on 16 vCPUs (AMD EPYC)."]}}